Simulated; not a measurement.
{"series": "Capture at the levels of Mg_In–Mg_In in bixbyite In₂O₃", "what_changes": "the charge", "about": "These values are gathered from the members' own records, and the series may have further members that aren't given here. A pair of members is compared in the methods that have both. The methods disagree on it if two put it in opposite orders, each by more than any stated margin, and it's otherwise too close to tell if one is within that margin. Signs are counted likewise. A percentage is null where the mean size is within the margin. Agreement between methods doesn't show that they're right.", "quantities": [{"quantity": "the level above the valence band, in eV", "methods_and_checks": ["DFT, in supercells of 120 to 224 sites, with the screened hybrid HSE06, r²SCAN with 1/ε∞ of exact exchange (DD-r²SCAN), the middle-range hybrid HISS and plain r²SCAN. Each has its own band edges and its own curves, along the line between the two charges' minima. A small v is a vacancy. HSE06's levels passed their lab check, missing 55 measured ones, mostly in Si, Ge and GaN, by 0.13 eV on average (10% of the gap), while HISS's and r²SCAN's failed it. HSE06's differences within a host missed by 0.14 eV, nearly their own mean size, its only three in oxides were about 0.4 eV too shallow, and no gate oxide or silicon nitride was checked."], "members": [{"member": "(+1/0)", "note": "It lies on site 2 of In's 2 kinds (6 O at a mean 2.19 Å in the crystal) and site 2 of In's 2 kinds (6 O at a mean 2.19 Å in the crystal). Its own record has further notes. The search for starts, in HSE06 or r²SCAN, met a state well under its own lowest Mg_In–Mg_In(+1), at this charge or another, in which the host had rearranged further or another defect had formed. That state wasn't taken as a start.", "HSE06": 0.46, "DD-r²SCAN": 0.98, "HISS": 0.9, "r²SCAN": 0.01}, {"member": "(0/-1)", "note": "It lies on site 1 of In's 2 kinds (6 O at a mean 2.18 Å in the crystal) and site 2 of In's 2 kinds (6 O at a mean 2.19 Å in the crystal). -1 is never the stable charge. Its own record has further notes.", "HSE06": 1.9, "DD-r²SCAN": 2.11, "HISS": 2.31, "r²SCAN": 0.89}, {"member": "(-1/-2)", "note": "It lies on site 1 of In's 2 kinds (6 O at a mean 2.18 Å in the crystal) and site 2 of In's 2 kinds (6 O at a mean 2.19 Å in the crystal). -1 is never the stable charge. Its own record has further notes.", "HSE06": 1.39, "DD-r²SCAN": 1.95, "HISS": 1.9}]}, {"quantity": "the mean of the two charges' relaxation energies, in eV", "methods_and_checks": ["DFT, in supercells of 120 to 224 sites, with the screened hybrid HSE06, r²SCAN with 1/ε∞ of exact exchange (DD-r²SCAN), the middle-range hybrid HISS and plain r²SCAN. Each has its own band edges and its own curves, along the line between the two charges' minima. A small v is a vacancy. These missed their lab check: 20 in HSE06, mostly in GaN, were too large by 0.17 eV on average (53% of their mean), as an offset and not a factor, though changes within a host were good to 28%."], "members": [{"member": "(+1/0)", "note": "It lies on site 2 of In's 2 kinds (6 O at a mean 2.19 Å in the crystal) and site 2 of In's 2 kinds (6 O at a mean 2.19 Å in the crystal). Its own record has further notes. HSE06's and r²SCAN's rest on an extended curve.", "HSE06": 0.94, "DD-r²SCAN": 1.12, "HISS": 1.32, "r²SCAN": 0.37}, {"member": "(0/-1)", "note": "It lies on site 1 of In's 2 kinds (6 O at a mean 2.18 Å in the crystal) and site 2 of In's 2 kinds (6 O at a mean 2.19 Å in the crystal). -1 is never the stable charge. Its own record has further notes. HSE06's, DD-r²SCAN's, HISS's and r²SCAN's rest on an extended curve."}, {"member": "(-1/-2)", "note": "It lies on site 1 of In's 2 kinds (6 O at a mean 2.18 Å in the crystal) and site 2 of In's 2 kinds (6 O at a mean 2.19 Å in the crystal). -1 is never the stable charge. Its own record has further notes. r²SCAN's rests on an extended curve.", "HSE06": 1.12, "DD-r²SCAN": 1.28, "HISS": 1.44, "r²SCAN": 0.72}]}, {"quantity": "the classical barrier to capturing an electron, in eV, where the level is in the gap and the curves give one under 2.5", "methods_and_checks": ["DFT, in supercells of 120 to 224 sites, with the screened hybrid HSE06, r²SCAN with 1/ε∞ of exact exchange (DD-r²SCAN), the middle-range hybrid HISS and plain r²SCAN. Each has its own band edges and its own curves, along the line between the two charges' minima. A small v is a vacancy. These missed their lab check: half of 16 in HSE06 were 0.12 to 2.3 eV where the measured activation energy is under 0.09, so a high one doesn't show that the real capture is slow."], "members": [{"member": "(+1/0)", "note": "It lies on site 2 of In's 2 kinds (6 O at a mean 2.19 Å in the crystal) and site 2 of In's 2 kinds (6 O at a mean 2.19 Å in the crystal). Its own record has further notes."}, {"member": "(0/-1)", "note": "It lies on site 1 of In's 2 kinds (6 O at a mean 2.18 Å in the crystal) and site 2 of In's 2 kinds (6 O at a mean 2.19 Å in the crystal). -1 is never the stable charge. Its own record has further notes. HSE06's and HISS's rest on an extended curve."}, {"member": "(-1/-2)", "note": "It lies on site 1 of In's 2 kinds (6 O at a mean 2.18 Å in the crystal) and site 2 of In's 2 kinds (6 O at a mean 2.19 Å in the crystal). -1 is never the stable charge. Its own record has further notes.", "HSE06": 0.0, "DD-r²SCAN": 0.0, "HISS": 0.0, "r²SCAN": 0.0}]}, {"quantity": "the classical barrier to capturing a hole, in eV, where the level is in the gap and the curves give one under 2.5", "methods_and_checks": ["DFT, in supercells of 120 to 224 sites, with the screened hybrid HSE06, r²SCAN with 1/ε∞ of exact exchange (DD-r²SCAN), the middle-range hybrid HISS and plain r²SCAN. Each has its own band edges and its own curves, along the line between the two charges' minima. A small v is a vacancy. These missed their lab check: half of 16 in HSE06 were 0.12 to 2.3 eV where the measured activation energy is under 0.09, so a high one doesn't show that the real capture is slow."], "members": [{"member": "(+1/0)", "note": "It lies on site 2 of In's 2 kinds (6 O at a mean 2.19 Å in the crystal) and site 2 of In's 2 kinds (6 O at a mean 2.19 Å in the crystal). Its own record has further notes. HSE06's, DD-r²SCAN's, HISS's and r²SCAN's rest on an extended curve.", "HSE06": 0.03, "DD-r²SCAN": 0.0, "HISS": 0.02, "r²SCAN": 0.08}, {"member": "(0/-1)", "note": "It lies on site 1 of In's 2 kinds (6 O at a mean 2.18 Å in the crystal) and site 2 of In's 2 kinds (6 O at a mean 2.19 Å in the crystal). -1 is never the stable charge. Its own record has further notes. r²SCAN's rests on an extended curve."}, {"member": "(-1/-2)", "note": "It lies on site 1 of In's 2 kinds (6 O at a mean 2.18 Å in the crystal) and site 2 of In's 2 kinds (6 O at a mean 2.19 Å in the crystal). -1 is never the stable charge. Its own record has further notes. HSE06's, HISS's and r²SCAN's rest on an extended curve.", "r²SCAN": 0.06}]}]}